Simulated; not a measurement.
{"formula": "HfZr3Ag2", "space_group": "P4mm", "property": "electric field gradients and quadrupole couplings", "method": {"name": "r²SCAN", "program": "dft", "known_error": "In our tests on 74 crystals, 83 quadrupole couplings of various elements lay typically 10% from the measured ones, and within 25% four times in five, though small ones can be far off."}, "notes": ["The gradients are for atoms at rest. Vzz is the tensor's principal value of largest size. A coupling is the size of eQVzz/h, for the isotope's tabulated quadrupole moment Q (Stone, IAEA, INDC(NDS)-0833, 2021). A site's number counts its element's sites in the structure's order.", "Spin–orbit coupling is left out, which can move the gradients at and beside Hf. In our tests it moved some heavy elements' by next to nothing, and Bi's in Bi₂Se₃ by over half."], "structure": {"cell": {"a": 3.251, "c": 11.978}, "sites": [["Hf", "1a", 0, 0, 0], ["Zr", "1a", 0, 0, 0.3237], ["Zr", "1b", 0.5, 0.5, 0.4997], ["Zr", "1b", 0.5, 0.5, 0.8285], ["Ag", "1a", 0, 0, 0.6635], ["Ag", "1b", 0.5, 0.5, 0.1566]], "relaxed_in": "r²SCAN", "starting_structure": "a guess, made by putting other elements into another crystal's structure, and relaxing or resizing it with learned potentials"}, "values": {"sites": {"Hf": {"Vzz_1e21_V_per_m2": 5.04, "asymmetry": 0.0, "Vzz_axis": "along c", "isotope": "177Hf", "quadrupole_coupling_size_MHz": 410, "highest_NQR_line_MHz": 88.0}, "Zr1": {"Vzz_1e21_V_per_m2": -0.19, "asymmetry": 0.0, "isotope": "91Zr", "quadrupole_coupling_size_MHz": 0.809, "highest_NQR_line_MHz": 0.243}, "Zr2": {"Vzz_1e21_V_per_m2": -0.1, "asymmetry": 0.0, "isotope": "91Zr", "quadrupole_coupling_size_MHz": 0.445, "highest_NQR_line_MHz": 0.134}, "Zr3": {"Vzz_1e21_V_per_m2": 0.58, "asymmetry": 0.0, "isotope": "91Zr", "quadrupole_coupling_size_MHz": 2.46, "highest_NQR_line_MHz": 0.739}, "Ag1": {"Vzz_1e21_V_per_m2": -5.95, "asymmetry": 0.0}, "Ag2": {"Vzz_1e21_V_per_m2": -6.43, "asymmetry": 0.0}}}, "ground_state": {"method": "r²SCAN", "program": "dft", "energy_above_hull_meV_per_atom": 0, "magnetic_order": "none"}, "notes_on_the_results": {"notes": ["At Zr1, Zr2, Zr3, Ag1 and Ag2, a coarser mesh of k-points may change the gradient by up to a quarter, or by 0.04 × 10²¹ V/m² where it is small."]}, "run_times": {"this_property": ["r²SCAN single point with electric field gradients (6 atoms, 3,240 k-points): 23 s on 16 vCPUs (AMD EPYC).", "r²SCAN single point with electric field gradients (6 atoms, 1,452 k-points): 39 s on 4 vCPUs (AMD EPYC).", "Together these used 8.7 vCPU-minutes."]}}